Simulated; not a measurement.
{"formula": "C4H8Cl2NpO3", "space_group": "C2/c", "property": "electronic permittivity and Born charges", "method": {"name": "HSE06 perturbation theory, with the ions held, on the structure from r²SCAN+rVV10, in its magnetic order", "program": "dft", "known_error": "In our tests of HSE06 on 15 magnetic insulators, beside four in which it gave no value or didn't finish, the electronic permittivity was typically 6% from the measured one, and no crystal's mean error was much over 10%, except in two compounds of Eu, whose values were 20 and 51% too high, but no tested crystal was molecular or hydrogen-bonded or was made of layers or chains."}, "notes": ["The indices and the reflectance, at normal incidence, hold well below the gap and above the vibrations, and the polarisability is by Clausius and Mossotti's relation. A single permittivity is a mean over directions, and the single index and the reflectance follow from the mean electronic permittivity. The principal indices are listed lowest first, and the birefringence is their spread.", "Tensors have x along a and y in the plane of a and b, and a Born tensor is that of the atom at its site's listed position, with a row for each direction of the field. An element's sites are numbered in the structure's order.", "The structure's stability wasn't tested in HSE06.", "The values leave out spin–orbit coupling.", "The remaining notes are on the crystal's structure and ground state.", "A partly filled 5f shell has several states in r²SCAN, and a calculation can end in one that is up to 0.1 eV per atom above the lowest, with another gap and another ranking of the magnetic orders.", "The ground state's moments on neptunium are the spins alone, without the orbital moments that spin–orbit coupling brings. The real moments on neptunium, and their order, may be quite different, or they may vanish.", "r²SCAN puts the filled 5f levels of neptunium too high and the empty ones too low, so the real gap may be much wider than r²SCAN's.", "With spin–orbit coupling a gap in r²SCAN+rVV10 is usually too narrow, so it needn't be nearer the real one than the gap without.", "r²SCAN+rVV10 can choose the wrong magnetic order, or give one to a crystal that really has none."], "caution": "Some of these results are doubtful; see the notes after them.", "structure": {"cell": {"a": 10.532, "b": 9.938, "c": 8.681, "beta": 110.82}, "sites": [["Np", "4e", 0, 0.0586, 0.25], ["H", "8f", 0.0752, 0.4676, 0.9368], ["H", "8f", 0.1358, 0.4033, 0.786], ["H", "8f", 0.1582, 0.3712, 0.1881], ["H", "8f", 0.1972, 0.3375, 0.4016], ["C", "8f", 0.0731, 0.4812, 0.8112], ["C", "8f", 0.1217, 0.379, 0.2909], ["O", "4e", 0, 0.2946, 0.25], ["O", "8f", 0.1772, 0.0614, 0.3275], ["Cl", "8f", 0, 0.158, 0.5549]], "relaxed_in": "r²SCAN+rVV10", "starting_structure": "a measured one from the Crystallography Open Database"}, "values": {"electronic_permittivity": 2.82, "refractive_index": 1.68, "principal_refractive_indices": [1.585, 1.676, 1.775], "birefringence": 0.19, "reflectance_below_the_gap": 0.064, "electronic_polarisability_Å3_per_formula_unit": 19.2, "electronic_permittivity_tensor": [[2.59, 0, -0.2], [0, 2.81, 0], [-0.2, 0, 3.08]], "born_charges_e": [{"site": "Np", "mean": 4.53, "tensor": [[4.38, 0, -0.35], [0, 3.96, 0], [-0.32, 0, 5.26]]}, {"site": "H1", "mean": -0.01, "tensor": [[0.04, 0.01, 0.05], [-0.04, 0.07, 0.05], [0.07, 0.01, -0.13]]}, {"site": "H2", "mean": 0.06, "tensor": [[0.08, 0.11, 0], [0.12, 0.01, 0.04], [0, 0.02, 0.09]]}, {"site": "H3", "mean": 0.0, "tensor": [[-0.02, 0.06, 0.11], [-0.02, 0.03, -0.04], [0.07, -0.02, -0.01]]}, {"site": "H4", "mean": 0.03, "tensor": [[0.06, 0.11, -0.03], [0.02, 0, 0.06], [-0.01, 0.09, 0.03]]}, {"site": "C1", "mean": 0.01, "tensor": [[0, -0.01, -0.04], [0.03, -0.1, -0.11], [-0.06, -0.01, 0.13]]}, {"site": "C2", "mean": 0.59, "tensor": [[0.78, 0.35, 0.05], [0.59, 0.69, 0.19], [0.09, 0.08, 0.3]]}, {"site": "O1", "mean": -1.45, "tensor": [[-1.26, 0, -0.08], [0, -2.36, 0], [-0.1, 0, -0.72]]}, {"site": "O2", "mean": -1.03, "tensor": [[-1.92, -0.03, -0.55], [-0.07, -0.44, -0.08], [-0.56, -0.05, -0.74]]}, {"site": "Cl", "mean": -1.2, "tensor": [[-0.57, -0.15, 0.62], [-0.13, -1.07, 0.28], [0.61, 0.32, -1.96]]}]}, "ground_state": {"method": "r²SCAN+rVV10", "program": "dft", "energy_above_hull_meV_per_atom": 171, "magnetic_order": "antiferromagnetic", "kind_of_order_is_decided_in_this_method": false}, "notes_on_the_results": {"notes": ["Where the gap without exact exchange is narrow or closed, as it is here, HSE06's electronic permittivity can be far off.", "The remaining notes are on the crystal's structure and ground state.", "Its volume ends 6% smaller than in the measured structure from which it began. The calculation leaves out thermal and zero-point expansion.", "The magnetic order is undecided, since the lowest states are too close to rank with confidence.", "The gap depends on the order: in r²SCAN+rVV10 and on the same k-points, another state, with a net moment of 1.0 μB per formula unit, has a gap that is 0.15 eV narrower."]}, "run_times": {"this_property": ["HSE06 single point (36 atoms, 18 k-points, spin-polarised): 4.2 min on 16 vCPUs (AMD EPYC).", "HSE06 DFPT permittivity and Born charges with their ground state, stopped by an error (36 atoms, 18 k-points, spin-polarised): 8.4 min on 32 vCPUs (AMD EPYC).", "HSE06 DFPT permittivity and Born charges with their ground state (36 atoms, 18 k-points, spin-polarised): 25 min on 32 vCPUs (AMD EPYC).", "Together these used 19 vCPU-hours."]}}